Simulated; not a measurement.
{"formula": "BaPt2Al2", "space_group": "I4/mmm", "property": "relaxed structure and formation energy", "method": {"name": "r²SCAN", "program": "our DFT code", "known_error": "On alloys and other crystals with few anions or none in our tests, it missed measured formation enthalpies by 0.05 eV per atom and volumes by 1.5% on average. Its competing phases and elements may have used any of our builds. Put on one zero, their energies agreed within 0.13 meV per atom in nine of ten, but about one magnetic run in fifty ended in another state."}, "notes": ["A learned potential took the relaxation's first steps, and DFT finished it. No distortion of lower symmetry was looked for, except any that an order of spins or orbitals brings, so the crystal may be unstable against one.", "The values with spin–orbit coupling rest on a further run, with no atom moved. All the others leave it out. In our tests on six compounds, our DFT code and VASP differed by 0.01 eV per atom on average in the coupling's effect on the formation energy.", "The hull is built from a list of measured and predicted phases of these elements, in the same method. Most of those were relaxed by a learned potential and then loosely by DFT, which in a few left the potential's cell as it was.", "In our tests the cohesive energies of 22 transition metals missed by 0.4 eV per atom on average, and a compound carries its elements' errors in proportion.", "The states at the Fermi level are averaged over about 0.1 eV.", "The formation energy is relative to bcc Ba, fcc Pt and fcc Al."], "structure": {"cell": {"a": 4.24, "c": 12.063}, "sites": [["Ba", "2a", 0, 0, 0], ["Pt", "4e", 0, 0, 0.3619], ["Al", "4d", 0, 0.5, 0.25]], "relaxed_in": "r²SCAN", "before_relaxation": {"source": "a calculated one from the Open Quantum Materials Database", "space_group": "I4/mmm", "cell": {"a": 4.291, "c": 11.866}, "sites": [["Ba", "2a", 0, 0, 0], ["Pt", "4e", 0, 0, 0.3649], ["Al", "4d", 0, 0.5, 0.25]]}}, "values": {"formation_energy_eV_per_atom": -0.997, "energy_above_hull_meV_per_atom": 27, "cohesive_energy_eV_per_atom": 5.11, "band_gap_eV": 0.0, "states_at_fermi_level_per_eV_per_atom": 0.41, "unenhanced_sommerfeld_coefficient_mJ_per_K2_per_mol_of_atoms": 0.96, "density_g_per_cm3": 8.9, "volume_Å3_per_atom": 21.69, "magnetic_order": "none", "formation_energy_with_spin_orbit_eV_per_atom": -0.969, "band_gap_with_spin_orbit_eV": 0.0, "states_at_fermi_level_with_spin_orbit_per_eV_per_atom": 0.41, "dimensions_of_bonding": 3, "is_polar": false, "nearest_neighbours_Å": {"Pt–Al": 2.51, "Ba–Pt": 3.43}, "neighbours": {"Ba": "8 Pt at 3.43 Å and 8 Al at 3.69 Å", "Pt": "4 Al at 2.51 Å, 1 Pt at 3.33 Å and 4 Ba at 3.43 Å", "Al": "4 Pt at 2.51 Å, 4 Al at 3.00 Å and 4 Ba at 3.69 Å"}, "lowest_mixture_of_other_formulas": [{"formula": "BaPtAl", "space_group": "P2_13", "share_of_atoms": 0.6, "formation_energy_eV_per_atom": -0.92, "structure_is_by_analogy": true}, {"formula": "PtAl", "space_group": "P2_13", "share_of_atoms": 0.4, "formation_energy_eV_per_atom": -1.11, "structure_is_from": "the Materials Project"}], "energy_above_that_mixture_meV_per_atom": -1}, "notes_on_the_results": {"notes": ["The crystal lies 27 meV per atom above another structure of this formula, one built by analogy with a form of BaPt₂Ga₂, in space group P2_1/c. That structure has a formation energy of −1.024 eV per atom and 22.9 Å³ per atom, and is listed with 20 atoms in its primitive cell. On its own mesh of k-points, that structure's gap is zero in r²SCAN.", "The relaxed crystal is itself among the listed phases, one built by analogy with a form of BaPt₂In₂.", "No lower state came from starting with parallel or opposed spins."]}, "run_times": {"relaxation_and_ground_state": ["The learned potential PET-MAD, first guess at the structure, which DFT may not use (5 atoms): 9 s on 4 vCPUs (AMD EPYC).", "Our DFT code, r²SCAN single point, 11 runs: from 5 s (5 atoms, 288 k-points, light settings) to 24 s (5 atoms, 288 k-points, spin-polarised, light settings) on 4 vCPUs (Intel Xeon), summing to 2.9 min.", "Our DFT code, r²SCAN relaxation (5 atoms, 400 k-points, 6 steps): 27 s on 4 vCPUs (Intel Xeon).", "Our DFT code, r²SCAN single point with band energies (5 atoms, 400 k-points, bands at 184 k-points): 34 s on 4 vCPUs (Intel Xeon).", "Our DFT code, r²SCAN single point with density of states (5 atoms, 243 k-points, 1,944-point k-mesh for the density of states): 21 s on 4 vCPUs (Intel Xeon).", "Our DFT code, r²SCAN+SOC single point with density of states (5 atoms, 243 k-points, 1,944-point k-mesh for the density of states): 13 s on 16 vCPUs (Intel Xeon).", "Together these used 21 vCPU-minutes."]}}